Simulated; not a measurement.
{"formula": "Tm6FeSb2", "space_group": "P-62m", "property": "magnetic ground state among collinear orders", "method": {"name": "r²SCAN+rVV10", "program": "our DFT code", "known_error": "On metals of V to Ni other than oxides and halides in our tests, it told rightly whether a magnet has a net moment or is an antiferromagnet in 82 of 96, made strong magnets' net moments 14% too large on average, and gave moments to 13 of 22 that have no magnetic order. Its competing phases and elements may have used one too. Put on one zero, their energies agreed within 0.13 meV per atom in nine of ten, but about one magnetic run in fifty ended in another state."}, "notes": ["The moments are spins alone, and a site's is that within a sphere whose radius is about 0.4 of its atom's shortest bond.", "A label such as Tm1 counts that element's sites, in the structure's order.", "The values with spin–orbit coupling rest on a further run, with no atom moved and the spins started along c. All the others leave it out. That run, and the one without it on the same k-points, are VASP's in r²SCAN, since our DFT code can't add it with our PAW files that hold 4f electrons in the core. VASP's hold them there too.", "The polarisation is averaged over about 0.1 eV.", "Moments that are too large can reverse the polarisation's sign, as they do in iron.", "Tm is calculated as trivalent, with its 4f electrons held in the core, so their moment and levels are left out. Its PAW file is pslibrary's, regenerated with an added f projector that was set by agreement with VASP.", "In our tests, without rVV10, r²SCAN made most magnetic metals' net moments too large, a few by over half. A weak moment can be several times too large, and even a large one may not be real.", "The ground state's values with spin–orbit coupling are our DFT code's without it, plus the changes that VASP finds in r²SCAN, since our DFT code can't add it with our PAW files that hold 4f electrons in the core."], "caution": "Some of these results are doubtful; see the notes after them.", "structure": {"cell": {"a": 8.023, "c": 4.097}, "sites": [["Tm", "3f", 0.3967, 0, 0], ["Tm", "3g", 0.763, 0, 0.5], ["Fe", "1a", 0, 0, 0], ["Sb", "2d", "1/3", "2/3", 0.5]], "relaxed_in": "r²SCAN+rVV10", "starting_structure": "a measured one from the Crystallography Open Database"}, "values": {"magnetic_order_without_4f_moments": "ferromagnetic", "kind_of_order_is_decided_in_this_method": true, "net_moment_without_4f_moments_μB_per_formula_unit": 0.67, "magnetisation_without_4f_moments_T": 0.034, "site_moments_without_4f_moments_μB": {"Tm1": -0.06, "Tm2": -0.15, "Fe": 2.45}, "spin_polarisation_at_fermi_level_percent_without_4f_moments": 56, "with_spin_orbit": {"sizes_of_spin_moments_without_4f_moments_μB": {"Fe": 2.4}, "net_spin_moment_without_4f_moments_μB_per_formula_unit": 0.71}, "without_it_on_the_same_k_points": {"sizes_of_spin_moments_without_4f_moments_μB": {"Fe": 2.46}, "net_spin_moment_without_4f_moments_μB_per_formula_unit": 0.75}, "list_of_orders": [{"order": "parallel spins", "energy_meV_per_magnetic_atom": 0}, {"order": "spins opposed in none of the Fe–Fe pairs at 4.10 Å and 1/3 at 8.02 Å", "energy_meV_per_magnetic_atom": 13.1}, {"order": "spins opposed in none of the Fe–Fe pairs at 4.10 Å and 2/3 at 8.02 Å", "energy_meV_per_magnetic_atom": 35}, {"order": "spins opposed in all of the Fe–Fe pairs at 4.10 Å and 2/3 at 8.02 Å", "energy_meV_per_magnetic_atom": 82}]}, "ground_state": {"method": "r²SCAN+rVV10", "program": "our DFT code", "energy_above_hull_meV_per_atom": 0}, "notes_on_the_results": {"notes": ["By their coarse meshes of k-points, the list's energies can be several meV off.", "This is the lowest state found from six collinear starts. The list's distances and energies, per Fe, are from rougher runs with fewer k-points, on the structure relaxed from parallel spins. With the two compared states relaxed and with the full k-points, the best other state of short period lies 33 meV per Fe higher. An order that turns over less often, as with two layers up and two down, lies closer to parallel spins, at +18.3 meV per Fe with the full k-points, but isn't counted as the best other state. The list leaves out further states, from +86 up."]}}